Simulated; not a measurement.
{"formula": "ScGa3N4", "space_group": "Cm", "property": "refractive index and optical absorption", "method": {"name": "r²SCAN by independent particles, moved to HSE06's gap, without excitons, local fields, phonons or spin–orbit coupling", "program": "dft", "known_error": "In our tests on 54 crystals with direct gaps over 1.2 eV, it missed the refractive index measured below the gap by 3% on average, while Abbe numbers were about a quarter too high, and absorption near the edge was often only half the measured."}, "notes": ["The onsets share the error of HSE06's gap. In our tests on 150 semiconductors to which it gave 1 to 4 eV, HSE06 missed the measured gap by 0.3 eV on average, and was up to about 1 eV too narrow in ionic ones.", "The remaining notes are on the crystal's structure and ground state.", "The gap in r²SCAN is typically 20 to 30% too narrow, by our tests."], "structure": {"cell": {"a": 11.922, "b": 3.263, "c": 5.664, "beta": 118.33}, "sites": [["Sc", "2a", 0, 0, 0], ["Ga", "2a", 0.2433, 0, 0.9038], ["Ga", "2a", 0.4974, 0, 0.4916], ["Ga", "2a", 0.7493, 0, 0.4161], ["N", "2a", 0.057, 0, 0.7067], ["N", "2a", 0.3067, 0, 0.3015], ["N", "2a", 0.5645, 0, 0.242], ["N", "2a", 0.8014, 0, 0.8011]], "relaxed_in": "r²SCAN", "starting_structure": "an ordered model of a disordered alloy, made by putting other elements into a structure from the Materials Project or the Crystallography Open Database and relaxing it with the learned potential PET-OMat"}, "values": {"refractive_index_at_long_wavelengths": 2.31, "electronic_permittivity": 5.32, "refractive_index_at_589_nm": 2.39, "refractive_index_at_589_nm_by_polarisation": {"at 30° from c": 2.37, "along b": 2.39, "at 58° from a": 2.4}, "birefringence_at_long_wavelengths": 0.022, "birefringence_at_589_nm": 0.027, "abbe_number": 22, "onset_of_direct_absorption_at_1_per_μm_eV": 3.48, "onset_above_band_gap_eV": 0.09, "onset_of_direct_absorption_at_10_per_μm_eV": 4.38, "direct_absorption_at_589_nm_per_μm": 0, "efficiency_of_an_ideal_solar_cell_0.5_μm_thick_by_direct_absorption_percent": 1.3}, "ground_state": {"method": "r²SCAN", "program": "dft", "energy_above_hull_meV_per_atom": 135, "magnetic_order": "none"}, "notes_on_the_results": {"notes": ["Every transition is moved up by 0.78 eV, which makes the least direct gap 3.44 eV, as in HSE06. The band gap in HSE06 is 3.39 eV, and without phonons nothing is absorbed between the two.", "The transition across r²SCAN's least direct gap, at Γ, is allowed: its Kane energy 2|p|²/m is 7.09 eV, as a mean over polarisations. That is summed over the 2 transitions within about 0.03 eV of the lowest. Another strong transition lies only 0.09 eV higher, and isn't counted.", "Some polarisation reaches 1 per μm at 3.45 eV, and at 3.54 eV all of them do, a spread of 0.09 eV. The first polarisation lies along b and the last at 8° from c, 90° apart.", "Up to 10 eV, the mean ε₂, smoothed, has a peak of 9.5 at 7.4 eV."]}, "run_times": {"this_property": ["HSE06 single point with band energies (8 atoms, 108 k-points, bands at 4 k-points): 17 s on 16 vCPUs (AMD EPYC).", "r²SCAN single point with independent-particle optics, 2 runs (8 atoms, 200 k-points): 12 s (1 k-point for the optics, 18 empty bands) and 2.1 min (28 empty bands) on 4 vCPUs (AMD EPYC).", "Together these used 14 vCPU-minutes."]}}